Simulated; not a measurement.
{"formula": "Pd6Ge2P", "space_group": "P-62m", "property": "orbital make-up of the electronic states", "method": {"name": "r²SCAN, with Löwdin's projections of the states", "program": "our DFT code", "known_error": "In our tests on 61 crystals, our DFT code and VASP agreed within 0.05 eV on a centre and 1 point on a share nine times in ten, but another choice of orbitals often changes a share by 10 to 60% of itself, and typically moves a centre by 0.1 eV, or by 0.3 for an early metal's d and 0.7 for a metal's p."}, "notes": ["Our DFT code projects the states on free atoms' orbitals, made orthogonal by Löwdin's method, and our own script averages over energy, so counts and shares are approximate.", "A shell's centre is the mean energy of the middle 80% of its filled states, over all its element's atoms, and its marks are the means around their 10% and 90% points. Its count includes its share of the bonds, so a formally empty shell has one too.", "Energies are from the Fermi level, and states are counted down to −12 eV, or −17 for Ge 4s, Ge 4p and P 3p. A shell may have gaps between its marks, so its centre is a mean and needn't be a level. Weight in a distant band can pull a mark far out, and the centre too.", "Densities of states are of both spins, and are converged to about 5%, except beside narrow peaks and in dips. Those at the Fermi level are averaged over about 0.1 eV, so beside a steep edge they take in its tail.", "The rest of the states lies in shells that aren't named, such as most elements' outer s, or in no orbital, as between the atoms. Most metals' empty p shells aren't projected on, so their neighbours' counts and shares take in part of that weight."], "values": {"filled_shells": {"Pd 4d": {"electrons_per_atom": 9.2, "centre_eV": -3.83, "lower_mark_eV": -6.1, "upper_mark_eV": -2.1}, "Ge 4s": {"electrons_per_atom": 1.4, "centre_eV": -9.72, "lower_mark_eV": -11.2, "upper_mark_eV": -2.7}, "Ge 4p": {"electrons_per_atom": 2.7, "centre_eV": -4.54, "lower_mark_eV": -6.7, "upper_mark_eV": -1.2}, "P 3p": {"electrons_per_atom": 3.5, "centre_eV": -5.79, "lower_mark_eV": -7.6, "upper_mark_eV": -1.4}}, "states_at_the_fermi_level_per_eV_per_atom": 0.17, "mean_states_per_eV_per_atom_in_ranges_from_the_fermi_level": {"−1.5 to 0 eV": 0.26, "−0.3 to 0 eV": 0.15, "0 to 0.3 eV": 0.24, "0 to 1.5 eV": 0.42}, "shares_at_the_fermi_level_percent": {"Pd 4d": 44, "Ge 4p": 27, "P 3p": 12, "Ge 4s": 7, "the rest": 9}, "states_at_the_fermi_level_per_eV_per_atom_of_its_element": {"Pd 4d": 0.11, "Ge 4s": 0.055, "Ge 4p": 0.21, "P 3p": 0.19}}, "structure": {"cell": {"a": 6.633, "c": 3.468}, "sites": [["Pd", "3f", 0.2579, 0, 0], ["Pd", "3g", 0.6067, 0, 0.5], ["Ge", "2c", "1/3", "2/3", 0], ["P", "1b", 0, 0, 0.5]], "relaxed_in": "r²SCAN", "starting_structure": "a calculated one from the Alexandria database"}, "ground_state": {"method": "r²SCAN", "program": "our DFT code", "energy_above_hull_meV_per_atom": 0, "magnetic_order": "none"}, "notes_on_the_results": {"notes": ["Within 1.5 eV of the Fermi level the density of states, per eV and atom and averaged over about 0.1 eV, is highest (0.60) at +0.55 eV. Within 1.5 eV of the Fermi level it is lowest (0.13) at −0.30 eV."]}, "run_times": {"this_property": ["Our DFT code, r²SCAN single point with density of states (9 atoms, 360 k-points, 2,736-point k-mesh for the density of states): 25 s on 16 vCPUs (AMD EPYC)."]}}